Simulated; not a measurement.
{"material": "Bi on AlGaN₂(0001)", "family": "contacts to nitride semiconductors", "design": {"semiconductor": "AlGaN2", "face": "(0001)", "contact": "Bi"}, "name": "Bi on AlGaN₂(0001)", "semiconductor": "AlGaN2", "semiconductor_face": "(0001)", "contact": "Bi", "contact_structure": "arsenic type", "contact_space_group": "R-3m", "spin": "none, so any magnetic order is left out", "terminating_element": null, "segregated_element": null, "method": "Periodic cells of alternating semiconductor and contact, each with two interfaces and its own orientation of the contact, which takes the strain. The learned potential PET-MAD chose each cell's endings and arrangement. Our DFT code then relaxed all but the semiconductor's middle in r²SCAN (PAW, 480 eV). A barrier joins r²SCAN's Fermi level to the bulk's HSE06 band edges through the electrostatic potential in that middle, with spin–orbit coupling in the valence edge. It is the named face's, and the interface energy is the mean of that face's and the opposite one's. The interface energy is against the bulk semiconductor and the strained contact, whose strain energy is the learned potential's, at the chemical potentials given, which are in the middle of any range that is left free, and against the pure element for any added atoms. That with no reservoir has each cell at the potentials that favour it least, of those that the two crystals allow with the difference between the two mixed elements held as given. A relaxation has settled once its forces are under 0.12 eV/Å and the next step promises under 0.03 eV, or once they are under 0.35 eV/Å and two steps have gained under 0.03 eV.", "check_against_measurements": {"summary": "This method failed its comparison with measurements on such contacts. Against published electron barriers of 13 contacts on GaN and AlN, it was 1.16 eV off (root mean square), though studies of n-type and p-type layers differ by more than that among themselves. Within one study, the difference between two contacts was 1.00 eV off, which is worse than the 0.42 eV of predicting none. AlGaN₂, BN, most compounds and interface energies are unchecked. That comparison came before the search was made to favour stoichiometric faces, and a rerun of most of its cases was still worse than predicting none. The calculated gaps of GaN and AlN are 3.15 and 5.61 eV, against a measured 3.43 (Liu et al., MRS Proceedings) and 6.02 (Physical Review B 82, 075208, 2010). So these values are this method's, and aren't known to be a real contact's.", "properties": {}}, "notes": ["across this face the ordered alloy is a stack of pure planes, and each face is tried with only three of its four endings, so which parent compound's layer the contact meets, and a surplus of up to a plane, needn't be a preference", "on this polar face the barrier is rough, as the potential's slope in the semiconductor's middle is followed in a straight line to the face", "every interface is clean and at 0 K; the search lets the outer 3 to 4 Å of each crystal mix, which for a reactive metal can take up most or all of the contact, as that may be only 11 Å thick", "the search is short and can miss the lowest arrangement, and the barriers have no image lowering or band bending", "the k-mesh is shifted to leave out the zone's centre, so states at a band's very edge aren't sampled; a negative barrier means that the Fermi level lies in the band, and its size is rough", "VASP supplied the band edges' small steps from the k-mesh to the true extrema, and the spin–orbit shift", "the two mixed elements' chemical potentials differ as the energies of formation of AlN and GaN do, or as nearly as the contact allows", "in choosing the cells, any more or less N than a stoichiometric face has was priced at whichever end of the semiconductor's range of chemical potentials favours it least", "AlGaN₂ is an ordered crystal, which stands for the alloy with equal parts", "the search could add or remove outer atoms, so the element that meets the contact needn't be the one that usually ends this face"], "electron_barrier_eV": 1.45, "hole_barrier_eV": 2.74, "hse06_band_gap_eV": 4.18, "interface_energy_J_per_m2": 1.46, "interface_energy_with_no_reservoir_J_per_m2": 1.46, "values_are": "means over the cells", "cells_without_a_result": 0, "barrier_standard_error_eV": 0.14, "barrier_standard_error_is": "from the 0.27 eV by which such a contact's cells usually scatter", "chemical_potentials_against_the_elements_eV": {"Al": -2.6, "Ga": -0.65, "N": -0.65, "Bi": 0.0}, "cells": [{"contact_face": "(10-11)", "contact_strains_percent": [6.0, -4.1], "area_angstrom2": 60.0, "formula": "Al28Bi22Ga35N63", "electron_barrier_eV": 1.43, "hole_barrier_eV": 2.75, "interface_energy_J_per_m2": 1.48, "rough_electron_barrier_at_the_opposite_face_eV": 2.12, "k_mesh": [4, 4, 1], "largest_force_eV_per_angstrom": 0.069, "relaxation_settled": true, "thickest_mixed_layer_angstrom": 0.0, "contact_atoms": 22, "contact_atoms_over_3.6_angstrom_from_the_semiconductors": 12, "structure_from_the_learned_potential": {"lattice_angstrom": [[-1.573, 8.172, 0.0], [-6.291, -5.448, 0.0], [-1.532, -0.55, 37.307]], "species": ["Bi", "Bi", "Bi", "Bi", "Bi", "N", "N", "N", "N", "N", "N", "N", "Ga", "Ga", "Ga", "Ga", "Ga", "Ga", "Ga", "N", "N", "N", "N", "N", "N", "N", "Al", "Al", "Al", "Al", "Al", "Al", "Al", "N", "N", "N", "N", "N", "N", "N", "Ga", "Ga", "Ga", "Ga", "Ga", "Ga", "Ga", "N", "N", "N", "N", "N", "N", "N", "Al", "Al", "Al", "Al", "Al", "Al", "Al", "N", "N", "N", "N", "N", "N", "N", "Ga", "Ga", "Ga", "Ga", "Ga", "Ga", "Ga", "N", "N", "N", "N", "N", "N", "N", "Al", "Al", "Al", "Al", "Al", "Al", "Al", "N", "N", "N", "N", "N", "N", "N", "Ga", "Ga", "Ga", "Ga", "Ga", "Ga", "Ga", "N", "N", "N", "N", "N", "N", "N", "Al", "Al", "Al", "Al", "Al", "Al", "Al", "N", "N", "N", "N", "N", "N", "N", "Ga", "Ga", "Ga", "Ga", "Ga", "Ga", "Ga", "Bi", "Bi", "Bi", "Bi", "Bi", "Bi", "Bi", "Bi", "Bi", "Bi", "Bi", "Bi", "Bi", "Bi", "Bi", "Bi", "Bi"], "cartesian_positions_angstrom": [[-3.146, 5.44, -12.801], [-7.619, 2.61, -12.784], [-4.739, -2.473, -12.784], [-1.79, 2.571, -12.782], [-4.718, 0.924, -12.265], [-3.148, 5.447, -10.535], [-4.717, -2.713, -10.516], [-1.565, 8.163, -10.517], [-6.207, 0.044, -10.503], [-1.586, 2.721, -10.515], [-4.725, 2.624, -10.502], [-3.228, 0.052, -10.502], [-4.718, 4.472, -9.938], [-1.517, 4.575, -9.938], [-1.633, -0.876, -9.939], [-6.293, -3.632, -9.88], [-3.138, 1.826, -9.767], [-4.713, -0.92, -9.77], [-6.308, 1.814, -9.767], [-1.562, 4.545, -7.947], [-4.719, 4.525, -7.948], [-6.291, -3.633, -7.92], [-1.584, -0.902, -7.948], [-3.134, 1.822, -7.841], [-4.717, -0.922, -7.842], [-6.303, 1.822, -7.84], [-3.146, 5.448, -7.366], [-1.56, 2.74, -7.315], [-3.139, -0.005, -7.299], [-4.718, 2.731, -7.298], [-4.71, -2.744, -7.316], [-0.022, 0.002, -7.315], [-6.298, -0.004, -7.299], [-4.716, -2.734, -5.43], [-6.296, -0.001, -5.418], [-3.144, -0.003, -5.418], [-4.718, 2.728, -5.417], [-0.012, 0.003, -5.43], [-1.566, 2.733, -5.43], [-3.146, 5.448, -5.462], [-6.292, -3.631, -4.753], [-1.579, 4.545, -4.756], [-4.72, -0.913, -4.758], [-6.296, 1.82, -4.758], [-1.575, -0.915, -4.756], [-3.141, 1.818, -4.758], [-4.712, 4.543, -4.756], [-6.291, -3.632, -2.798], [-1.573, 4.54, -2.798], [-4.718, -0.908, -2.798], [-6.291, 1.816, -2.798], [-1.573, -0.908, -2.798], [-3.145, 1.816, -2.798], [-4.718, 4.54, -2.798], [-4.718, -2.724, -2.226], [-6.291, 0.0, -2.226], [-3.145, 0.0, -2.226], [-4.718, 2.724, -2.226], [0.0, 0.0, -2.226], [-1.573, 2.724, -2.226], [-3.145, 5.448, -2.226], [-4.718, -2.724, -0.334], [-6.291, 0.0, -0.334], [-3.145, 0.0, -0.334], [-4.718, 2.724, -0.334], [0.0, 0.0, -0.334], [-1.573, 2.724, -0.334], [-3.145, 5.448, -0.334], [-6.291, -3.632, 0.334], [-1.573, 4.54, 0.334], [-4.718, -0.908, 0.334], [-6.291, 1.816, 0.334], [-1.573, -0.908, 0.334], [-3.145, 1.816, 0.334], [-4.718, 4.54, 0.334], [-6.291, -3.632, 2.3], [-1.573, 4.54, 2.3], [-4.718, -0.908, 2.3], [-6.291, 1.816, 2.3], [-1.573, -0.908, 2.3], [-3.145, 1.816, 2.3], [-4.718, 4.54, 2.3], [-4.718, -2.724, 2.872], [-6.291, 0.0, 2.872], [-3.145, 0.0, 2.872], [-4.718, 2.724, 2.872], [0.0, 0.0, 2.872], [-1.573, 2.724, 2.872], [-3.145, 5.448, 2.872], [-4.719, -2.725, 4.77], [-6.292, 0.004, 4.779], [-3.142, -0.0, 4.768], [-4.72, 2.722, 4.768], [-0.004, 0.0, 4.77], [-1.579, 2.724, 4.78], [-3.145, 5.456, 4.778], [-6.291, -3.636, 5.419], [-1.576, 4.542, 5.421], [-4.712, -0.907, 5.414], [-6.295, 1.826, 5.425], [-1.573, -0.899, 5.436], [-3.155, 1.81, 5.426], [-4.715, 4.537, 5.416], [-4.709, 4.536, 7.384], [-4.708, -0.908, 7.383], [-6.294, 1.832, 7.401], [-3.159, 1.802, 7.401], [-1.571, -0.892, 7.422], [-6.289, -3.638, 7.392], [-1.576, 4.541, 7.423], [-1.581, 2.695, 7.915], [-6.268, 0.016, 7.908], [-4.71, -2.728, 7.924], [-1.568, 8.18, 7.995], [-3.166, 5.467, 7.941], [-4.717, 2.728, 7.974], [-3.154, -0.005, 7.993], [-1.591, 2.696, 9.826], [-4.688, -2.731, 9.801], [-6.279, 0.014, 9.811], [-4.716, 2.726, 9.878], [-3.15, 5.474, 9.87], [-1.563, 8.205, 9.931], [-3.176, -0.02, 9.924], [-1.57, 4.534, 10.189], [-6.266, -3.568, 10.522], [-3.164, 1.809, 10.593], [-6.275, 1.815, 10.59], [-4.76, -0.955, 10.542], [-4.72, 4.54, 10.572], [-1.572, -0.886, 10.628], [-2.982, 1.834, 13.346], [-6.014, 1.085, 13.29], [-6.013, -2.109, 13.055], [-4.822, 4.761, 13.318], [-1.455, -0.906, 13.398], [-2.118, 4.086, 16.278], [-3.701, -0.476, 16.345], [-6.794, 3.121, 16.29], [-1.602, 1.363, 17.749], [-3.137, -3.212, 17.784], [-6.339, 0.442, 17.803], [-4.15, 2.236, 20.104], [-5.775, -2.326, 20.117], [-2.641, 6.782, 20.109], [-3.695, -0.493, 21.594], [-5.232, -5.044, 21.578], [-2.084, 4.074, 21.6]]}, "structure_relaxed_in_r2scan": {"lattice_angstrom": [[-1.573, 8.172, 0.0], [-6.291, -5.448, 0.0], [-1.029, -0.63, 37.013]], "species": ["Bi", "Bi", "Bi", "Bi", "Bi", "N", "N", "N", "N", "N", "N", "N", "Ga", "Ga", "Ga", "Ga", "Ga", "Ga", "Ga", "N", "N", "N", "N", "N", "N", "N", "Al", "Al", "Al", "Al", "Al", "Al", "Al", "N", "N", "N", "N", "N", "N", "N", "Ga", "Ga", "Ga", "Ga", "Ga", "Ga", "Ga", "N", "N", "N", "N", "N", "N", "N", "Al", "Al", "Al", "Al", "Al", "Al", "Al", "N", "N", "N", "N", "N", "N", "N", "Ga", "Ga", "Ga", "Ga", "Ga", "Ga", "Ga", "N", "N", "N", "N", "N", "N", "N", "Al", "Al", "Al", "Al", "Al", "Al", "Al", "N", "N", "N", "N", "N", "N", "N", "Ga", "Ga", "Ga", "Ga", "Ga", "Ga", "Ga", "N", "N", "N", "N", "N", "N", "N", "Al", "Al", "Al", "Al", "Al", "Al", "Al", "N", "N", "N", "N", "N", "N", "N", "Ga", "Ga", "Ga", "Ga", "Ga", "Ga", "Ga", "Bi", "Bi", "Bi", "Bi", "Bi", "Bi", "Bi", "Bi", "Bi", "Bi", "Bi", "Bi", "Bi", "Bi", "Bi", "Bi", "Bi"], "cartesian_positions_angstrom": [[-3.186, 5.334, -12.786], [-7.72, 2.429, -12.774], [-4.766, -2.236, -12.791], [-1.648, 2.487, -12.764], [-4.728, 0.987, -12.332], [-3.147, 5.436, -10.529], [-4.712, -2.699, -10.531], [-1.569, 8.141, -10.506], [-6.206, 0.044, -10.473], [-1.572, 2.712, -10.506], [-4.726, 2.651, -10.47], [-3.222, 0.05, -10.481], [-4.727, 4.483, -9.932], [-1.508, 4.571, -9.938], [-1.64, -0.882, -9.93], [-6.275, -3.643, -9.892], [-3.142, 1.826, -9.778], [-4.711, -0.909, -9.77], [-6.3, 1.813, -9.768], [-1.564, 4.543, -7.932], [-4.721, 4.534, -7.929], [-6.285, -3.636, -7.915], [-1.584, -0.906, -7.928], [-3.134, 1.823, -7.834], [-4.718, -0.922, -7.827], [-6.3, 1.821, -7.825], [-3.146, 5.446, -7.362], [-1.559, 2.737, -7.322], [-3.14, -0.004, -7.305], [-4.716, 2.733, -7.306], [-4.71, -2.741, -7.314], [-0.018, -0.0, -7.318], [-6.298, -0.005, -7.305], [-4.716, -2.735, -5.418], [-6.295, -0.001, -5.41], [-3.143, -0.003, -5.41], [-4.716, 2.727, -5.412], [-0.01, 0.002, -5.422], [-1.564, 2.73, -5.424], [-3.145, 5.447, -5.448], [-6.291, -3.633, -4.759], [-1.577, 4.543, -4.763], [-4.72, -0.913, -4.765], [-6.294, 1.819, -4.766], [-1.574, -0.915, -4.762], [-3.14, 1.818, -4.766], [-4.712, 4.542, -4.762], [-6.291, -3.632, -2.798], [-1.573, 4.54, -2.798], [-4.718, -0.908, -2.798], [-6.291, 1.816, -2.798], [-1.573, -0.908, -2.798], [-3.145, 1.816, -2.798], [-4.718, 4.54, -2.798], [-4.718, -2.724, -2.226], [-6.291, 0.0, -2.226], [-3.145, 0.0, -2.226], [-4.718, 2.724, -2.226], [0.0, 0.0, -2.226], [-1.573, 2.724, -2.226], [-3.145, 5.448, -2.226], [-4.718, -2.724, -0.334], [-6.291, 0.0, -0.334], [-3.145, 0.0, -0.334], [-4.718, 2.724, -0.334], [0.0, 0.0, -0.334], [-1.573, 2.724, -0.334], [-3.145, 5.448, -0.334], [-6.291, -3.632, 0.334], [-1.573, 4.54, 0.334], [-4.718, -0.908, 0.334], [-6.291, 1.816, 0.334], [-1.573, -0.908, 0.334], [-3.145, 1.816, 0.334], [-4.718, 4.54, 0.334], [-6.291, -3.632, 2.3], [-1.573, 4.54, 2.3], [-4.718, -0.908, 2.3], [-6.291, 1.816, 2.3], [-1.573, -0.908, 2.3], [-3.145, 1.816, 2.3], [-4.718, 4.54, 2.3], [-4.718, -2.724, 2.872], [-6.291, 0.0, 2.872], [-3.145, 0.0, 2.872], [-4.718, 2.724, 2.872], [0.0, 0.0, 2.872], [-1.573, 2.724, 2.872], [-3.145, 5.448, 2.872], [-4.719, -2.726, 4.766], [-6.292, 0.002, 4.774], [-3.142, -0.001, 4.764], [-4.719, 2.724, 4.763], [-0.004, 0.0, 4.763], [-1.576, 2.723, 4.771], [-3.148, 5.455, 4.77], [-6.291, -3.636, 5.425], [-1.58, 4.54, 5.421], [-4.712, -0.909, 5.419], [-6.295, 1.828, 5.426], [-1.571, -0.9, 5.439], [-3.154, 1.811, 5.427], [-4.718, 4.538, 5.425], [-4.718, 4.539, 7.384], [-4.71, -0.907, 7.379], [-6.297, 1.834, 7.385], [-3.16, 1.806, 7.388], [-1.57, -0.893, 7.409], [-6.289, -3.637, 7.385], [-1.586, 4.54, 7.397], [-1.581, 2.697, 7.927], [-6.282, 0.016, 7.897], [-4.716, -2.727, 7.952], [-1.568, 8.182, 8.014], [-3.17, 5.466, 7.958], [-4.722, 2.728, 7.986], [-3.147, 0.0, 7.991], [-1.589, 2.696, 9.818], [-4.699, -2.717, 9.832], [-6.295, 0.015, 9.78], [-4.726, 2.726, 9.871], [-3.156, 5.47, 9.869], [-1.56, 8.206, 9.929], [-3.156, -0.009, 9.902], [-1.573, 4.529, 10.227], [-6.279, -3.573, 10.597], [-3.163, 1.823, 10.599], [-6.28, 1.807, 10.611], [-4.755, -0.911, 10.471], [-4.725, 4.537, 10.61], [-1.562, -0.889, 10.646], [-3.073, 1.836, 13.323], [-6.053, 0.829, 13.212], [-6.205, -2.447, 13.179], [-4.76, 4.678, 13.347], [-1.452, -0.932, 13.406], [-2.122, 4.046, 16.188], [-3.733, -0.532, 16.209], [-6.855, 3.115, 16.083], [-1.646, 1.306, 17.648], [-3.235, -3.254, 17.659], [-6.408, 0.458, 17.684], [-4.022, 2.127, 19.981], [-5.59, -2.424, 19.983], [-2.476, 6.734, 19.998], [-3.616, -0.559, 21.514], [-5.113, -5.109, 21.542], [-1.956, 4.01, 21.435]]}}, {"contact_face": "(10-11)", "contact_strains_percent": [6.0, -4.1], "area_angstrom2": 60.0, "formula": "Al28Bi22Ga35N63", "electron_barrier_eV": 1.27, "hole_barrier_eV": 2.91, "interface_energy_J_per_m2": 1.48, "rough_electron_barrier_at_the_opposite_face_eV": 2.03, "k_mesh": [4, 4, 1], "largest_force_eV_per_angstrom": 0.104, "relaxation_settled": true, "thickest_mixed_layer_angstrom": 0.0, "contact_atoms": 22, "contact_atoms_over_3.6_angstrom_from_the_semiconductors": 12, "structure_from_the_learned_potential": {"lattice_angstrom": [[-1.573, 8.172, 0.0], [-6.291, -5.448, 0.0], [-1.357, 3.061, 37.332]], "species": ["Bi", "Bi", "Bi", "Bi", "Bi", "N", "N", "N", "N", "N", "N", "N", "Ga", "Ga", "Ga", "Ga", "Ga", "Ga", "Ga", "N", "N", "N", "N", "N", "N", "N", "Al", "Al", "Al", "Al", "Al", "Al", "Al", "N", "N", "N", "N", "N", "N", "N", "Ga", "Ga", "Ga", "Ga", "Ga", "Ga", "Ga", "N", "N", "N", "N", "N", "N", "N", "Al", "Al", "Al", "Al", "Al", "Al", "Al", "N", "N", "N", "N", "N", "N", "N", "Ga", "Ga", "Ga", "Ga", "Ga", "Ga", "Ga", "N", "N", "N", "N", "N", "N", "N", "Al", "Al", "Al", "Al", "Al", "Al", "Al", "N", "N", "N", "N", "N", "N", "N", "Ga", "Ga", "Ga", "Ga", "Ga", "Ga", "Ga", "N", "N", "N", "N", "N", "N", "N", "Al", "Al", "Al", "Al", "Al", "Al", "Al", "N", "N", "N", "N", "N", "N", "Ga", "N", "Ga", "Ga", "Ga", "Ga", "Ga", "Ga", "Bi", "Bi", "Bi", "Bi", "Bi", "Bi", "Bi", "Bi", "Bi", "Bi", "Bi", "Bi", "Bi", "Bi", "Bi", "Bi", "Bi"], "cartesian_positions_angstrom": [[-3.324, -0.183, -12.784], [-6.322, -5.173, -12.788], [-4.712, 2.71, -12.801], [-2.928, 5.313, -12.777], [-6.29, -1.869, -12.27], [-6.29, -5.437, -10.518], [-3.157, -0.009, -10.516], [-4.72, 2.721, -10.536], [-4.806, -2.674, -10.501], [-3.139, 5.433, -10.512], [-1.485, 2.766, -10.503], [-6.297, -0.091, -10.498], [-4.78, 4.568, -9.94], [-3.09, 1.849, -9.943], [-6.292, 1.748, -9.938], [-1.572, -0.912, -9.879], [-1.582, 4.542, -9.771], [-6.287, -3.65, -9.761], [-4.717, -0.894, -9.772], [-4.73, 4.546, -7.949], [-1.572, -0.909, -7.919], [-3.134, 1.821, -7.951], [-6.291, 1.804, -7.946], [-1.585, 4.544, -7.843], [-6.29, -3.646, -7.838], [-4.707, -0.902, -7.843], [-4.718, 2.723, -7.366], [-3.167, 5.449, -7.316], [-1.581, 2.72, -7.299], [-6.291, 0.008, -7.301], [-3.133, 0.016, -7.316], [-7.855, 2.703, -7.312], [-4.711, -2.728, -7.298], [-4.716, -2.727, -5.417], [-6.291, 0.004, -5.418], [-3.139, 0.009, -5.43], [-4.719, 2.725, -5.462], [0.002, -0.01, -5.427], [-1.578, 2.723, -5.417], [-3.158, 5.45, -5.43], [-6.293, -3.636, -4.758], [-1.577, 4.544, -4.758], [-4.714, -0.906, -4.758], [-6.285, 1.819, -4.757], [-1.574, -0.908, -4.754], [-3.152, 1.821, -4.756], [-4.72, 4.534, -4.756], [-6.291, -3.632, -2.798], [-1.573, 4.54, -2.798], [-4.718, -0.908, -2.798], [-6.291, 1.816, -2.798], [-1.573, -0.908, -2.798], [-3.145, 1.816, -2.798], [-4.718, 4.54, -2.798], [-4.718, -2.724, -2.226], [-6.291, 0.0, -2.226], [-3.145, 0.0, -2.226], [-4.718, 2.724, -2.226], [0.0, 0.0, -2.226], [-1.573, 2.724, -2.226], [-3.145, 5.448, -2.226], [-4.718, -2.724, -0.334], [-6.291, 0.0, -0.334], [-3.145, 0.0, -0.334], [-4.718, 2.724, -0.334], [0.0, 0.0, -0.334], [-1.573, 2.724, -0.334], [-3.145, 5.448, -0.334], [-6.291, -3.632, 0.334], [-1.573, 4.54, 0.334], [-4.718, -0.908, 0.334], [-6.291, 1.816, 0.334], [-1.573, -0.908, 0.334], [-3.145, 1.816, 0.334], [-4.718, 4.54, 0.334], [-6.291, -3.632, 2.3], [-1.573, 4.54, 2.3], [-4.718, -0.908, 2.3], [-6.291, 1.816, 2.3], [-1.573, -0.908, 2.3], [-3.145, 1.816, 2.3], [-4.718, 4.54, 2.3], [-4.718, -2.724, 2.872], [-6.291, 0.0, 2.872], [-3.145, 0.0, 2.872], [-4.718, 2.724, 2.872], [0.0, 0.0, 2.872], [-1.573, 2.724, 2.872], [-3.145, 5.448, 2.872], [-4.72, -2.721, 4.779], [-6.294, 0.0, 4.77], [-3.147, -0.001, 4.769], [-4.718, 2.723, 4.771], [-0.006, 0.0, 4.78], [-1.572, 2.732, 4.778], [-3.142, 5.448, 4.769], [-6.293, -3.63, 5.421], [-1.572, 4.549, 5.436], [-4.721, -0.898, 5.426], [-6.29, 1.813, 5.418], [-1.582, -0.914, 5.427], [-3.143, 1.813, 5.417], [-4.712, 4.541, 5.414], [-3.136, 1.811, 7.384], [-4.709, 4.539, 7.382], [-6.288, 1.809, 7.391], [-1.586, -0.922, 7.402], [-4.72, -0.893, 7.402], [-1.571, 4.556, 7.422], [-6.294, -3.631, 7.425], [-4.694, -2.709, 7.911], [-1.58, 8.142, 7.914], [-1.593, 2.743, 7.941], [-4.709, 2.721, 7.924], [-3.144, 0.005, 7.975], [-3.155, 5.443, 7.992], [-6.285, 0.008, 7.993], [-4.704, -2.71, 9.815], [-4.683, 2.714, 9.8], [-1.59, 8.143, 9.824], [-1.577, 2.747, 9.87], [-3.144, 0.004, 9.884], [-3.179, 5.428, 9.919], [-6.286, -3.639, 10.19], [-6.279, 0.032, 9.926], [-4.758, 4.49, 10.552], [-6.264, 1.88, 10.521], [-4.704, -0.91, 10.584], [-1.589, -0.917, 10.591], [-3.146, 1.818, 10.571], [-1.574, 4.565, 10.621], [-5.995, 3.327, 13.046], [-4.444, -1.66, 13.308], [-1.426, -0.877, 13.339], [-1.439, 4.581, 13.37], [-3.221, 2.063, 13.342], [-5.138, 0.33, 16.277], [-3.563, 4.925, 16.378], [-6.726, -4.15, 16.293], [-2.529, -0.488, 17.79], [-0.935, 3.997, 17.808], [-5.707, 3.1, 17.77], [-4.626, -2.385, 20.149], [-3.053, 2.154, 20.158], [-1.453, 6.705, 20.077], [-3.537, 4.925, 21.599], [-0.427, 1.214, 21.606], [-5.187, 0.356, 21.62]]}, "structure_relaxed_in_r2scan": {"lattice_angstrom": [[-1.573, 8.172, 0.0], [-6.291, -5.448, 0.0], [-1.469, 3.108, 37.088]], "species": ["Bi", "Bi", "Bi", "Bi", "Bi", "N", "N", "N", "N", "N", "N", "N", "Ga", "Ga", "Ga", "Ga", "Ga", "Ga", "Ga", "N", "N", "N", "N", "N", "N", "N", "Al", "Al", "Al", "Al", "Al", "Al", "Al", "N", "N", "N", "N", "N", "N", "N", "Ga", "Ga", "Ga", "Ga", "Ga", "Ga", "Ga", "N", "N", "N", "N", "N", "N", "N", "Al", "Al", "Al", "Al", "Al", "Al", "Al", "N", "N", "N", "N", "N", "N", "N", "Ga", "Ga", "Ga", "Ga", "Ga", "Ga", "Ga", "N", "N", "N", "N", "N", "N", "N", "Al", "Al", "Al", "Al", "Al", "Al", "Al", "N", "N", "N", "N", "N", "N", "N", "Ga", "Ga", "Ga", "Ga", "Ga", "Ga", "Ga", "N", "N", "N", "N", "N", "N", "N", "Al", "Al", "Al", "Al", "Al", "Al", "Al", "N", "N", "N", "N", "N", "N", "Ga", "N", "Ga", "Ga", "Ga", "Ga", "Ga", "Ga", "Bi", "Bi", "Bi", "Bi", "Bi", "Bi", "Bi", "Bi", "Bi", "Bi", "Bi", "Bi", "Bi", "Bi", "Bi", "Bi", "Bi"], "cartesian_positions_angstrom": [[-3.268, -0.2, -12.758], [-6.376, -5.027, -12.78], [-4.768, 2.652, -12.785], [-3.001, 5.189, -12.76], [-6.304, -1.811, -12.327], [-6.294, -5.426, -10.526], [-3.152, -0.005, -10.503], [-4.722, 2.716, -10.528], [-4.799, -2.674, -10.483], [-3.147, 5.421, -10.506], [-1.486, 2.772, -10.481], [-6.304, -0.073, -10.476], [-4.79, 4.565, -9.926], [-3.085, 1.852, -9.934], [-6.3, 1.756, -9.932], [-1.568, -0.916, -9.884], [-1.579, 4.542, -9.768], [-6.286, -3.636, -9.765], [-4.723, -0.893, -9.78], [-4.729, 4.545, -7.929], [-1.571, -0.911, -7.913], [-3.137, 1.823, -7.933], [-6.295, 1.811, -7.93], [-1.585, 4.546, -7.829], [-6.292, -3.644, -7.828], [-4.708, -0.9, -7.836], [-4.72, 2.724, -7.359], [-3.165, 5.449, -7.315], [-1.581, 2.722, -7.301], [-6.291, 0.01, -7.306], [-3.134, 0.015, -7.321], [-7.857, 2.708, -7.312], [-4.713, -2.726, -7.303], [-4.716, -2.726, -5.412], [-6.29, 0.004, -5.413], [-3.138, 0.008, -5.425], [-4.718, 2.723, -5.449], [0.001, -0.01, -5.42], [-1.577, 2.724, -5.41], [-3.156, 5.451, -5.421], [-6.292, -3.636, -4.763], [-1.576, 4.544, -4.764], [-4.713, -0.906, -4.765], [-6.286, 1.818, -4.761], [-1.574, -0.908, -4.757], [-3.15, 1.82, -4.761], [-4.72, 4.534, -4.761], [-6.291, -3.632, -2.798], [-1.573, 4.54, -2.798], [-4.718, -0.908, -2.798], [-6.291, 1.816, -2.798], [-1.573, -0.908, -2.798], [-3.145, 1.816, -2.798], [-4.718, 4.54, -2.798], [-4.718, -2.724, -2.226], [-6.291, 0.0, -2.226], [-3.145, 0.0, -2.226], [-4.718, 2.724, -2.226], [0.0, 0.0, -2.226], [-1.573, 2.724, -2.226], [-3.145, 5.448, -2.226], [-4.718, -2.724, -0.334], [-6.291, 0.0, -0.334], [-3.145, 0.0, -0.334], [-4.718, 2.724, -0.334], [0.0, 0.0, -0.334], [-1.573, 2.724, -0.334], [-3.145, 5.448, -0.334], [-6.291, -3.632, 0.334], [-1.573, 4.54, 0.334], [-4.718, -0.908, 0.334], [-6.291, 1.816, 0.334], [-1.573, -0.908, 0.334], [-3.145, 1.816, 0.334], [-4.718, 4.54, 0.334], [-6.291, -3.632, 2.3], [-1.573, 4.54, 2.3], [-4.718, -0.908, 2.3], [-6.291, 1.816, 2.3], [-1.573, -0.908, 2.3], [-3.145, 1.816, 2.3], [-4.718, 4.54, 2.3], [-4.718, -2.724, 2.872], [-6.291, 0.0, 2.872], [-3.145, 0.0, 2.872], [-4.718, 2.724, 2.872], [0.0, 0.0, 2.872], [-1.573, 2.724, 2.872], [-3.145, 5.448, 2.872], [-4.714, -2.721, 4.777], [-6.288, 0.001, 4.766], [-3.141, 0.001, 4.765], [-4.713, 2.723, 4.768], [0.002, -0.0, 4.775], [-1.568, 2.732, 4.773], [-3.136, 5.448, 4.768], [-6.291, -3.63, 5.423], [-1.564, 4.548, 5.439], [-4.715, -0.895, 5.427], [-6.284, 1.813, 5.424], [-1.576, -0.911, 5.428], [-3.138, 1.814, 5.424], [-4.706, 4.54, 5.419], [-3.131, 1.815, 7.386], [-4.698, 4.542, 7.387], [-6.276, 1.812, 7.388], [-1.576, -0.915, 7.393], [-4.71, -0.888, 7.391], [-1.556, 4.556, 7.414], [-6.29, -3.63, 7.407], [-4.696, -2.704, 7.9], [-1.568, 8.146, 7.927], [-1.585, 2.743, 7.96], [-4.7, 2.719, 7.949], [-3.136, 0.007, 7.993], [-3.132, 5.452, 7.989], [-6.27, 0.012, 8.014], [-4.705, -2.705, 9.793], [-4.673, 2.726, 9.834], [-1.572, 8.143, 9.82], [-1.568, 2.746, 9.875], [-3.137, 0.007, 9.889], [-3.139, 5.444, 9.903], [-6.276, -3.644, 10.218], [-6.255, 0.038, 9.929], [-4.733, 4.534, 10.443], [-6.259, 1.879, 10.595], [-4.692, -0.913, 10.621], [-1.571, -0.9, 10.608], [-3.13, 1.818, 10.624], [-1.542, 4.564, 10.645], [-6.15, 2.97, 13.167], [-4.412, -1.934, 13.244], [-1.442, -0.899, 13.332], [-1.376, 4.549, 13.37], [-3.121, 1.997, 13.404], [-5.187, 0.35, 16.117], [-3.646, 4.899, 16.271], [-6.758, -4.137, 16.236], [-2.598, -0.491, 17.716], [-0.985, 4.024, 17.736], [-5.724, 3.053, 17.729], [-4.73, -2.364, 20.028], [-3.15, 2.146, 20.059], [-1.568, 6.742, 19.954], [-3.635, 4.965, 21.509], [-0.514, 1.244, 21.583], [-5.316, 0.363, 21.558]]}}, {"contact_face": "(0001)", "contact_strains_percent": [6.0, 6.0], "area_angstrom2": 60.0, "formula": "Al28Bi22Ga35N63", "electron_barrier_eV": 1.59, "hole_barrier_eV": 2.6, "interface_energy_J_per_m2": 1.44, "rough_electron_barrier_at_the_opposite_face_eV": 2.28, "k_mesh": [4, 4, 1], "largest_force_eV_per_angstrom": 0.103, "relaxation_settled": true, "thickest_mixed_layer_angstrom": 0.0, "contact_atoms": 22, "contact_atoms_over_3.6_angstrom_from_the_semiconductors": 12, "structure_from_the_learned_potential": {"lattice_angstrom": [[-1.573, 8.172, 0.0], [-6.291, -5.448, 0.0], [1.833, -0.282, 37.872]], "species": ["Bi", "Bi", "Bi", "Bi", "Bi", "N", "N", "N", "N", "N", "N", "N", "Ga", "Ga", "Ga", "Ga", "Ga", "Ga", "Ga", "N", "N", "N", "N", "N", "N", "N", "Al", "Al", "Al", "Al", "Al", "Al", "Al", "N", "N", "N", "N", "N", "N", "N", "Ga", "Ga", "Ga", "Ga", "Ga", "Ga", "Ga", "N", "N", "N", "N", "N", "N", "N", "Al", "Al", "Al", "Al", "Al", "Al", "Al", "N", "N", "N", "N", "N", "N", "N", "Ga", "Ga", "Ga", "Ga", "Ga", "Ga", "Ga", "N", "N", "N", "N", "N", "N", "N", "Al", "Al", "Al", "Al", "Al", "Al", "Al", "N", "N", "N", "N", "N", "N", "N", "Ga", "Ga", "Ga", "Ga", "Ga", "Ga", "Ga", "N", "N", "N", "N", "N", "N", "N", "Al", "Al", "Al", "Al", "Al", "Al", "Al", "N", "N", "N", "N", "N", "N", "N", "Ga", "Ga", "Ga", "Ga", "Ga", "Ga", "Ga", "Bi", "Bi", "Bi", "Bi", "Bi", "Bi", "Bi", "Bi", "Bi", "Bi", "Bi", "Bi", "Bi", "Bi", "Bi", "Bi", "Bi"], "cartesian_positions_angstrom": [[-4.502, 2.576, -12.798], [-3.221, 5.724, -12.804], [-6.281, -0.01, -12.807], [-4.865, -2.872, -12.795], [-1.625, 0.804, -12.22], [-3.15, 5.455, -10.516], [-4.716, 2.709, -10.515], [-6.294, -0.003, -10.545], [-4.726, -2.732, -10.515], [-3.048, 0.047, -10.494], [-1.58, 2.629, -10.496], [-0.095, 0.047, -10.496], [-4.665, -0.879, -9.947], [-1.579, 4.472, -9.943], [-6.35, 1.847, -9.944], [-4.718, 4.532, -9.877], [-6.286, -3.616, -9.778], [-3.162, 1.832, -9.763], [-1.563, -0.945, -9.746], [-4.705, -0.899, -7.955], [-1.573, 4.528, -7.947], [-4.718, 4.538, -7.914], [-6.305, 1.821, -7.95], [-6.278, -3.626, -7.846], [-3.158, 1.821, -7.837], [-1.573, -0.924, -7.828], [-6.292, -0.0, -7.368], [-4.706, -2.707, -7.318], [-1.571, 2.731, -7.302], [-7.856, 2.722, -7.298], [-4.742, 2.725, -7.314], [-3.137, 5.424, -7.308], [-3.154, -0.003, -7.296], [-4.712, -2.714, -5.431], [-6.291, -0.0, -5.463], [-3.152, -0.001, -5.415], [-4.731, 2.726, -5.428], [0.002, -0.002, -5.416], [-1.572, 2.728, -5.419], [-3.143, 5.437, -5.424], [-6.287, -3.629, -4.758], [-1.566, 4.542, -4.756], [-4.725, -0.903, -4.755], [-6.293, 1.808, -4.756], [-1.575, -0.912, -4.757], [-3.15, 1.821, -4.758], [-4.721, 4.54, -4.753], [-6.291, -3.632, -2.798], [-1.573, 4.54, -2.798], [-4.718, -0.908, -2.798], [-6.291, 1.816, -2.798], [-1.573, -0.908, -2.798], [-3.145, 1.816, -2.798], [-4.718, 4.54, -2.798], [-4.718, -2.724, -2.226], [-6.291, 0.0, -2.226], [-3.145, 0.0, -2.226], [-4.718, 2.724, -2.226], [0.0, 0.0, -2.226], [-1.573, 2.724, -2.226], [-3.145, 5.448, -2.226], [-4.718, -2.724, -0.334], [-6.291, 0.0, -0.334], [-3.145, 0.0, -0.334], [-4.718, 2.724, -0.334], [0.0, 0.0, -0.334], [-1.573, 2.724, -0.334], [-3.145, 5.448, -0.334], [-6.291, -3.632, 0.334], [-1.573, 4.54, 0.334], [-4.718, -0.908, 0.334], [-6.291, 1.816, 0.334], [-1.573, -0.908, 0.334], [-3.145, 1.816, 0.334], [-4.718, 4.54, 0.334], [-6.291, -3.632, 2.3], [-1.573, 4.54, 2.3], [-4.718, -0.908, 2.3], [-6.291, 1.816, 2.3], [-1.573, -0.908, 2.3], [-3.145, 1.816, 2.3], [-4.718, 4.54, 2.3], [-4.718, -2.724, 2.872], [-6.291, 0.0, 2.872], [-3.145, 0.0, 2.872], [-4.718, 2.724, 2.872], [0.0, 0.0, 2.872], [-1.573, 2.724, 2.872], [-3.145, 5.448, 2.872], [-4.72, -2.718, 4.768], [-6.289, -0.001, 4.77], [-3.153, -0.001, 4.777], [-4.721, 2.723, 4.778], [0.001, 0.002, 4.768], [-1.571, 2.721, 4.779], [-3.144, 5.451, 4.77], [-6.281, -3.634, 5.427], [-1.57, 4.544, 5.418], [-4.725, -0.91, 5.437], [-6.298, 1.811, 5.425], [-1.572, -0.901, 5.417], [-3.146, 1.815, 5.421], [-4.722, 4.547, 5.414], [-1.572, -0.897, 7.384], [-6.27, -3.635, 7.402], [-1.566, 4.545, 7.393], [-6.301, 1.806, 7.4], [-4.731, -0.914, 7.423], [-4.721, 4.549, 7.383], [-3.143, 1.812, 7.42], [-4.74, 2.736, 7.908], [-3.146, 5.459, 7.924], [-1.544, 2.731, 7.915], [-3.15, -0.024, 7.944], [-4.708, -2.728, 7.994], [-0.003, -0.0, 7.975], [-6.298, 0.002, 7.994], [-4.737, 2.731, 9.808], [-3.155, 5.483, 9.802], [-1.54, 2.724, 9.826], [-3.164, -0.01, 9.873], [-4.685, -2.736, 9.924], [-6.295, -5.444, 9.879], [-6.323, -0.003, 9.93], [-3.145, 1.828, 10.206], [-4.658, 4.528, 10.542], [-1.572, -0.906, 10.575], [-6.297, 1.836, 10.591], [-1.64, 4.533, 10.508], [-6.275, -3.641, 10.595], [-4.736, -0.914, 10.628], [-5.803, 2.41, 13.29], [-3.042, 3.992, 13.052], [-1.713, -1.134, 13.327], [-6.388, -3.508, 13.348], [-4.779, -0.818, 13.394], [-4.077, -3.047, 16.358], [-2.522, 1.487, 16.302], [-7.218, 0.63, 16.305], [-1.978, -1.195, 17.804], [-6.709, -2.146, 17.769], [-5.124, 2.382, 17.816], [-6.18, -4.848, 20.172], [-4.602, -0.32, 20.19], [-3.038, 4.224, 20.119], [-4.048, -3.057, 21.63], [-2.511, 1.528, 21.626], [-7.255, 0.576, 21.619]]}, "structure_relaxed_in_r2scan": {"lattice_angstrom": [[-1.573, 8.172, 0.0], [-6.291, -5.448, 0.0], [2.088, -0.521, 37.613]], "species": ["Bi", "Bi", "Bi", "Bi", "Bi", "N", "N", "N", "N", "N", "N", "N", "Ga", "Ga", "Ga", "Ga", "Ga", "Ga", "Ga", "N", "N", "N", "N", "N", "N", "N", "Al", "Al", "Al", "Al", "Al", "Al", "Al", "N", "N", "N", "N", "N", "N", "N", "Ga", "Ga", "Ga", "Ga", "Ga", "Ga", "Ga", "N", "N", "N", "N", "N", "N", "N", "Al", "Al", "Al", "Al", "Al", "Al", "Al", "N", "N", "N", "N", "N", "N", "N", "Ga", "Ga", "Ga", "Ga", "Ga", "Ga", "Ga", "N", "N", "N", "N", "N", "N", "N", "Al", "Al", "Al", "Al", "Al", "Al", "Al", "N", "N", "N", "N", "N", "N", "N", "Ga", "Ga", "Ga", "Ga", "Ga", "Ga", "Ga", "N", "N", "N", "N", "N", "N", "N", "Al", "Al", "Al", "Al", "Al", "Al", "Al", "N", "N", "N", "N", "N", "N", "N", "Ga", "Ga", "Ga", "Ga", "Ga", "Ga", "Ga", "Bi", "Bi", "Bi", "Bi", "Bi", "Bi", "Bi", "Bi", "Bi", "Bi", "Bi", "Bi", "Bi", "Bi", "Bi", "Bi", "Bi"], "cartesian_positions_angstrom": [[-4.543, 2.485, -12.796], [-3.169, 5.826, -12.815], [-6.322, -0.091, -12.799], [-4.853, -2.884, -12.803], [-1.659, 1.055, -12.272], [-3.145, 5.46, -10.504], [-4.721, 2.706, -10.492], [-6.292, -0.012, -10.55], [-4.718, -2.721, -10.507], [-3.05, 0.056, -10.478], [-1.582, 2.631, -10.481], [-0.077, 0.049, -10.482], [-4.652, -0.873, -9.945], [-1.582, 4.482, -9.938], [-6.361, 1.846, -9.936], [-4.714, 4.535, -9.881], [-6.27, -3.628, -9.779], [-3.175, 1.821, -9.748], [-1.557, -0.916, -9.777], [-4.706, -0.899, -7.937], [-1.57, 4.526, -7.935], [-4.718, 4.537, -7.902], [-6.3, 1.816, -7.929], [-6.278, -3.622, -7.835], [-3.155, 1.824, -7.818], [-1.575, -0.922, -7.829], [-6.289, -0.001, -7.363], [-4.705, -2.707, -7.32], [-1.568, 2.731, -7.3], [-7.859, 2.719, -7.31], [-4.741, 2.726, -7.312], [-3.138, 5.429, -7.32], [-3.149, -0.005, -7.301], [-4.71, -2.715, -5.421], [-6.291, -0.002, -5.45], [-3.15, -0.002, -5.408], [-4.73, 2.726, -5.416], [0.003, -0.002, -5.414], [-1.57, 2.728, -5.408], [-3.14, 5.438, -5.421], [-6.284, -3.632, -4.765], [-1.566, 4.542, -4.761], [-4.723, -0.904, -4.761], [-6.294, 1.809, -4.763], [-1.572, -0.913, -4.766], [-3.149, 1.819, -4.765], [-4.717, 4.541, -4.76], [-6.291, -3.632, -2.798], [-1.573, 4.54, -2.798], [-4.718, -0.908, -2.798], [-6.291, 1.816, -2.798], [-1.573, -0.908, -2.798], [-3.145, 1.816, -2.798], [-4.718, 4.54, -2.798], [-4.718, -2.724, -2.226], [-6.291, 0.0, -2.226], [-3.145, 0.0, -2.226], [-4.718, 2.724, -2.226], [0.0, 0.0, -2.226], [-1.573, 2.724, -2.226], [-3.145, 5.448, -2.226], [-4.718, -2.724, -0.334], [-6.291, 0.0, -0.334], [-3.145, 0.0, -0.334], [-4.718, 2.724, -0.334], [0.0, 0.0, -0.334], [-1.573, 2.724, -0.334], [-3.145, 5.448, -0.334], [-6.291, -3.632, 0.334], [-1.573, 4.54, 0.334], [-4.718, -0.908, 0.334], [-6.291, 1.816, 0.334], [-1.573, -0.908, 0.334], [-3.145, 1.816, 0.334], [-4.718, 4.54, 0.334], [-6.291, -3.632, 2.3], [-1.573, 4.54, 2.3], [-4.718, -0.908, 2.3], [-6.291, 1.816, 2.3], [-1.573, -0.908, 2.3], [-3.145, 1.816, 2.3], [-4.718, 4.54, 2.3], [-4.718, -2.724, 2.872], [-6.291, 0.0, 2.872], [-3.145, 0.0, 2.872], [-4.718, 2.724, 2.872], [0.0, 0.0, 2.872], [-1.573, 2.724, 2.872], [-3.145, 5.448, 2.872], [-4.722, -2.712, 4.763], [-6.291, 0.004, 4.764], [-3.156, 0.005, 4.771], [-4.725, 2.728, 4.774], [-0.001, 0.007, 4.763], [-1.575, 2.727, 4.773], [-3.148, 5.455, 4.766], [-6.283, -3.627, 5.426], [-1.572, 4.551, 5.419], [-4.729, -0.904, 5.442], [-6.303, 1.815, 5.429], [-1.576, -0.896, 5.417], [-3.151, 1.82, 5.424], [-4.727, 4.552, 5.419], [-1.58, -0.886, 7.37], [-6.276, -3.618, 7.386], [-1.574, 4.559, 7.376], [-6.313, 1.817, 7.391], [-4.736, -0.897, 7.414], [-4.731, 4.559, 7.376], [-3.154, 1.825, 7.406], [-4.756, 2.746, 7.922], [-3.152, 5.47, 7.932], [-1.55, 2.747, 7.915], [-3.153, -0.013, 7.957], [-4.715, -2.71, 8.008], [-0.014, 0.018, 7.977], [-6.309, 0.012, 8.01], [-4.765, 2.735, 9.816], [-3.16, 5.495, 9.792], [-1.549, 2.745, 9.804], [-3.157, 0.007, 9.872], [-4.686, -2.706, 9.92], [-6.309, -5.407, 9.86], [-6.336, 0.007, 9.932], [-3.155, 1.854, 10.199], [-4.667, 4.542, 10.565], [-1.563, -0.896, 10.587], [-6.336, 1.849, 10.607], [-1.658, 4.537, 10.547], [-6.284, -3.603, 10.603], [-4.735, -0.88, 10.643], [-6.198, 2.278, 13.33], [-3.218, 3.87, 13.007], [-1.478, -1.268, 13.318], [-6.341, -3.224, 13.329], [-4.668, -0.649, 13.412], [-3.902, -3.249, 16.157], [-2.368, 1.269, 16.13], [-7.046, 0.356, 16.219], [-1.843, -1.413, 17.691], [-6.55, -2.43, 17.676], [-4.968, 2.206, 17.685], [-5.948, -5.074, 19.982], [-4.354, -0.538, 19.981], [-2.808, 3.995, 19.95], [-3.822, -3.263, 21.461], [-2.292, 1.291, 21.453], [-7.011, 0.345, 21.442]]}}, {"contact_face": "(0001)", "contact_strains_percent": [6.0, 6.0], "area_angstrom2": 60.0, "formula": "Al28Bi22Ga35N63", "electron_barrier_eV": 1.49, "hole_barrier_eV": 2.69, "interface_energy_J_per_m2": 1.45, "rough_electron_barrier_at_the_opposite_face_eV": 2.19, "k_mesh": [4, 4, 1], "largest_force_eV_per_angstrom": 0.057, "relaxation_settled": true, "thickest_mixed_layer_angstrom": 0.0, "contact_atoms": 22, "contact_atoms_over_3.6_angstrom_from_the_semiconductors": 12, "structure_from_the_learned_potential": {"lattice_angstrom": [[-1.573, 8.172, 0.0], [-6.291, -5.448, 0.0], [0.057, -1.71, 37.847]], "species": ["Bi", "Bi", "Bi", "Bi", "Bi", "Bi", "Bi", "Bi", "N", "N", "N", "N", "N", "N", "N", "Ga", "Ga", "Ga", "Ga", "Ga", "Ga", "Ga", "N", "N", "N", "N", "N", "N", "N", "Al", "Al", "Al", "Al", "Al", "Al", "Al", "N", "N", "N", "N", "N", "N", "N", "Ga", "Ga", "Ga", "Ga", "Ga", "Ga", "Ga", "N", "N", "N", "N", "N", "N", "N", "Al", "Al", "Al", "Al", "Al", "Al", "Al", "N", "N", "N", "N", "N", "N", "N", "Ga", "Ga", "Ga", "Ga", "Ga", "Ga", "Ga", "N", "N", "N", "N", "N", "N", "N", "Al", "Al", "Al", "Al", "Al", "Al", "Al", "N", "N", "N", "N", "N", "N", "N", "Ga", "Ga", "Ga", "Ga", "Ga", "Ga", "Ga", "N", "N", "N", "N", "N", "N", "N", "Al", "Al", "Al", "Al", "Al", "Al", "Al", "N", "N", "N", "N", "N", "N", "N", "Ga", "Ga", "Ga", "Ga", "Ga", "Ga", "Ga", "Bi", "Bi", "Bi", "Bi", "Bi", "Bi", "Bi", "Bi", "Bi", "Bi", "Bi", "Bi", "Bi", "Bi"], "cartesian_positions_angstrom": [[-4.162, -0.02, -16.224], [-5.768, -4.561, -16.232], [-2.608, 4.554, -16.224], [-3.362, -0.154, -12.802], [-2.893, 5.366, -12.803], [-4.721, 2.713, -12.806], [-6.328, -5.226, -12.803], [-6.293, -1.771, -12.208], [-4.721, 2.723, -10.544], [-3.14, 5.444, -10.518], [-3.156, -0.001, -10.515], [-6.291, -5.441, -10.515], [-6.296, -0.111, -10.493], [-4.808, -2.669, -10.497], [-1.484, 2.775, -10.497], [-6.295, 1.751, -9.945], [-4.775, 4.575, -9.948], [-3.089, 1.848, -9.944], [-1.576, -0.907, -9.878], [-6.287, -3.655, -9.768], [-4.696, -0.894, -9.756], [-1.605, 4.545, -9.756], [-6.29, 1.8, -7.953], [-4.73, 4.545, -7.953], [-1.573, -0.908, -7.914], [-3.134, 1.824, -7.95], [-6.29, -3.647, -7.84], [-4.706, -0.901, -7.834], [-1.585, 4.547, -7.834], [-4.718, 2.724, -7.368], [-1.564, 8.15, -7.316], [-4.712, -2.731, -7.299], [-1.58, 2.719, -7.299], [-3.131, 0.019, -7.312], [-3.17, 5.451, -7.313], [-6.29, 0.008, -7.297], [-4.716, -2.727, -5.418], [-6.291, 0.005, -5.416], [-3.139, 0.01, -5.427], [-4.72, 2.725, -5.463], [0.003, -0.011, -5.43], [-1.578, 2.723, -5.417], [-3.158, 5.451, -5.427], [-6.293, -3.637, -4.757], [-1.578, 4.544, -4.757], [-4.714, -0.906, -4.757], [-6.284, 1.82, -4.755], [-1.573, -0.907, -4.753], [-3.152, 1.822, -4.755], [-4.721, 4.533, -4.755], [-6.291, -3.632, -2.798], [-1.573, 4.54, -2.798], [-4.718, -0.908, -2.798], [-6.291, 1.816, -2.798], [-1.573, -0.908, -2.798], [-3.145, 1.816, -2.798], [-4.718, 4.54, -2.798], [-4.718, -2.724, -2.226], [-6.291, 0.0, -2.226], [-3.145, 0.0, -2.226], [-4.718, 2.724, -2.226], [0.0, 0.0, -2.226], [-1.573, 2.724, -2.226], [-3.145, 5.448, -2.226], [-4.718, -2.724, -0.334], [-6.291, 0.0, -0.334], [-3.145, 0.0, -0.334], [-4.718, 2.724, -0.334], [0.0, 0.0, -0.334], [-1.573, 2.724, -0.334], [-3.145, 5.448, -0.334], [-6.291, -3.632, 0.334], [-1.573, 4.54, 0.334], [-4.718, -0.908, 0.334], [-6.291, 1.816, 0.334], [-1.573, -0.908, 0.334], [-3.145, 1.816, 0.334], [-4.718, 4.54, 0.334], [-6.291, -3.632, 2.3], [-1.573, 4.54, 2.3], [-4.718, -0.908, 2.3], [-6.291, 1.816, 2.3], [-1.573, -0.908, 2.3], [-3.145, 1.816, 2.3], [-4.718, 4.54, 2.3], [-4.718, -2.724, 2.872], [-6.291, 0.0, 2.872], [-3.145, 0.0, 2.872], [-4.718, 2.724, 2.872], [0.0, 0.0, 2.872], [-1.573, 2.724, 2.872], [-3.145, 5.448, 2.872], [-4.725, -2.725, 4.772], [-6.295, -0.0, 4.773], [-3.144, -0.002, 4.775], [-4.718, 2.728, 4.773], [-0.002, 0.007, 4.769], [-1.57, 2.722, 4.771], [-3.147, 5.45, 4.768], [-6.293, -3.631, 5.441], [-1.58, 4.536, 5.424], [-4.72, -0.91, 5.419], [-6.295, 1.821, 5.415], [-1.565, -0.909, 5.426], [-3.142, 1.819, 5.419], [-4.721, 4.55, 5.423], [-4.724, 4.557, 7.394], [-6.294, 1.82, 7.383], [-1.584, 4.531, 7.397], [-1.554, -0.911, 7.399], [-6.292, -3.632, 7.429], [-3.141, 1.819, 7.396], [-4.717, -0.91, 7.396], [-3.13, -0.005, 7.916], [-6.303, 0.001, 7.916], [-4.724, 2.737, 7.916], [-1.574, 2.726, 7.981], [-4.72, -2.722, 7.977], [-3.148, 5.448, 7.975], [-7.854, 2.721, 7.986], [-6.316, -0.01, 9.803], [-4.731, 2.756, 9.801], [-3.114, -0.008, 9.815], [-4.727, -2.697, 9.91], [-1.598, 2.72, 9.918], [-3.156, 5.448, 9.884], [-7.831, 2.713, 9.914], [-4.72, -0.853, 10.41], [-3.2, 1.803, 10.421], [-6.242, 1.787, 10.516], [-1.581, 4.556, 10.58], [-6.297, -3.634, 10.623], [-1.559, -0.913, 10.583], [-4.724, 4.543, 10.578], [-4.741, 0.942, 12.971], [-6.321, -3.637, 13.361], [-1.728, -0.818, 13.349], [-1.241, 4.958, 13.332], [-4.836, 4.069, 13.34], [-4.127, -1.732, 16.295], [-7.273, 1.939, 16.364], [-2.518, 2.842, 16.303], [-3.086, 5.546, 17.787], [-4.62, 1.008, 17.774], [-6.211, -3.505, 17.823], [-6.739, -0.809, 20.16], [-2.036, 0.1, 20.163], [-5.165, 3.726, 20.162]]}, "structure_relaxed_in_r2scan": {"lattice_angstrom": [[-1.573, 8.172, 0.0], [-6.291, -5.448, 0.0], [-0.125, -1.921, 37.583]], "species": ["Bi", "Bi", "Bi", "Bi", "Bi", "Bi", "Bi", "Bi", "N", "N", "N", "N", "N", "N", "N", "Ga", "Ga", "Ga", "Ga", "Ga", "Ga", "Ga", "N", "N", "N", "N", "N", "N", "N", "Al", "Al", "Al", "Al", "Al", "Al", "Al", "N", "N", "N", "N", "N", "N", "N", "Ga", "Ga", "Ga", "Ga", "Ga", "Ga", "Ga", "N", "N", "N", "N", "N", "N", "N", "Al", "Al", "Al", "Al", "Al", "Al", "Al", "N", "N", "N", "N", "N", "N", "N", "Ga", "Ga", "Ga", "Ga", "Ga", "Ga", "Ga", "N", "N", "N", "N", "N", "N", "N", "Al", "Al", "Al", "Al", "Al", "Al", "Al", "N", "N", "N", "N", "N", "N", "N", "Ga", "Ga", "Ga", "Ga", "Ga", "Ga", "Ga", "N", "N", "N", "N", "N", "N", "N", "Al", "Al", "Al", "Al", "Al", "Al", "Al", "N", "N", "N", "N", "N", "N", "N", "Ga", "Ga", "Ga", "Ga", "Ga", "Ga", "Ga", "Bi", "Bi", "Bi", "Bi", "Bi", "Bi", "Bi", "Bi", "Bi", "Bi", "Bi", "Bi", "Bi", "Bi"], "cartesian_positions_angstrom": [[-4.159, 0.054, -16.17], [-5.717, -4.546, -16.168], [-2.554, 4.6, -16.171], [-3.392, -0.027, -12.818], [-2.911, 5.354, -12.805], [-4.803, 2.655, -12.816], [-6.349, -5.346, -12.812], [-6.449, -1.51, -12.264], [-4.725, 2.713, -10.558], [-3.144, 5.447, -10.49], [-3.161, 0.015, -10.502], [-6.298, -5.456, -10.51], [-6.308, -0.11, -10.477], [-4.773, -2.69, -10.489], [-1.491, 2.787, -10.506], [-6.298, 1.758, -9.93], [-4.778, 4.568, -9.938], [-3.089, 1.854, -9.941], [-1.589, -0.905, -9.868], [-6.274, -3.634, -9.82], [-4.688, -0.927, -9.78], [-1.625, 4.539, -9.732], [-6.289, 1.796, -7.939], [-4.724, 4.535, -7.927], [-1.579, -0.91, -7.896], [-3.136, 1.826, -7.937], [-6.296, -3.647, -7.856], [-4.711, -0.902, -7.838], [-1.584, 4.545, -7.813], [-4.716, 2.722, -7.359], [-1.568, 8.156, -7.326], [-4.716, -2.735, -7.318], [-1.575, 2.712, -7.302], [-3.138, 0.018, -7.318], [-3.172, 5.449, -7.306], [-6.287, 0.003, -7.295], [-4.718, -2.729, -5.42], [-6.29, 0.002, -5.408], [-3.14, 0.008, -5.422], [-4.72, 2.72, -5.449], [0.004, -0.011, -5.428], [-1.576, 2.72, -5.411], [-3.158, 5.45, -5.415], [-6.291, -3.639, -4.764], [-1.578, 4.541, -4.762], [-4.713, -0.91, -4.764], [-6.286, 1.817, -4.759], [-1.573, -0.907, -4.76], [-3.151, 1.819, -4.76], [-4.723, 4.532, -4.762], [-6.291, -3.632, -2.798], [-1.573, 4.54, -2.798], [-4.718, -0.908, -2.798], [-6.291, 1.816, -2.798], [-1.573, -0.908, -2.798], [-3.145, 1.816, -2.798], [-4.718, 4.54, -2.798], [-4.718, -2.724, -2.226], [-6.291, 0.0, -2.226], [-3.145, 0.0, -2.226], [-4.718, 2.724, -2.226], [0.0, 0.0, -2.226], [-1.573, 2.724, -2.226], [-3.145, 5.448, -2.226], [-4.718, -2.724, -0.334], [-6.291, 0.0, -0.334], [-3.145, 0.0, -0.334], [-4.718, 2.724, -0.334], [0.0, 0.0, -0.334], [-1.573, 2.724, -0.334], [-3.145, 5.448, -0.334], [-6.291, -3.632, 0.334], [-1.573, 4.54, 0.334], [-4.718, -0.908, 0.334], [-6.291, 1.816, 0.334], [-1.573, -0.908, 0.334], [-3.145, 1.816, 0.334], [-4.718, 4.54, 0.334], [-6.291, -3.632, 2.3], [-1.573, 4.54, 2.3], [-4.718, -0.908, 2.3], [-6.291, 1.816, 2.3], [-1.573, -0.908, 2.3], [-3.145, 1.816, 2.3], [-4.718, 4.54, 2.3], [-4.718, -2.724, 2.872], [-6.291, 0.0, 2.872], [-3.145, 0.0, 2.872], [-4.718, 2.724, 2.872], [0.0, 0.0, 2.872], [-1.573, 2.724, 2.872], [-3.145, 5.448, 2.872], [-4.718, -2.72, 4.764], [-6.289, 0.005, 4.767], [-3.14, 0.004, 4.773], [-4.712, 2.732, 4.772], [0.003, 0.01, 4.765], [-1.565, 2.724, 4.772], [-3.145, 5.457, 4.764], [-6.281, -3.629, 5.444], [-1.576, 4.545, 5.42], [-4.716, -0.908, 5.423], [-6.293, 1.824, 5.42], [-1.56, -0.902, 5.431], [-3.139, 1.822, 5.427], [-4.718, 4.556, 5.429], [-4.718, 4.568, 7.39], [-6.292, 1.83, 7.379], [-1.579, 4.55, 7.375], [-1.549, -0.897, 7.395], [-6.271, -3.623, 7.418], [-3.133, 1.83, 7.407], [-4.713, -0.901, 7.383], [-3.131, -0.01, 7.933], [-6.296, 0.008, 7.933], [-4.731, 2.752, 7.92], [-1.543, 2.75, 7.957], [-4.706, -2.7, 8.011], [-3.142, 5.462, 7.984], [-7.848, 2.733, 8.011], [-6.318, -0.006, 9.797], [-4.727, 2.756, 9.813], [-3.114, 0.002, 9.829], [-4.696, -2.666, 9.925], [-1.545, 2.75, 9.87], [-3.16, 5.475, 9.876], [-7.817, 2.731, 9.928], [-4.729, -0.82, 10.558], [-3.141, 1.837, 10.241], [-6.236, 1.775, 10.551], [-1.586, 4.579, 10.574], [-6.263, -3.606, 10.642], [-1.552, -0.89, 10.619], [-4.709, 4.558, 10.61], [-5.001, 0.542, 13.056], [-6.26, -3.515, 13.366], [-1.697, -0.666, 13.392], [-1.586, 4.756, 13.317], [-4.695, 3.778, 13.304], [-4.123, -1.995, 16.026], [-7.284, 1.681, 16.129], [-2.562, 2.572, 16.131], [-3.074, 5.303, 17.607], [-4.583, 0.702, 17.596], [-6.168, -3.79, 17.62], [-6.921, -0.943, 19.92], [-2.245, -0.05, 19.947], [-5.355, 3.572, 19.985]]}}], "run_times": ["structure search with the learned potential PET-MAD, 4 runs (148 atoms): 513 to 845 s each on 16 vCPUs (AMD EPYC).", "r²SCAN relaxation in our DFT code, 4 runs (148 atoms): 213 to 428 s each on 16 vCPUs (AMD EPYC, Intel Xeon).", "r²SCAN single point in our DFT code (148 atoms): 319 s on 16 vCPUs (AMD EPYC).", "r²SCAN single point in our DFT code, 3 runs (148 atoms): 115 to 152 s each on 16 vCPUs (AMD EPYC, Intel Xeon)."]}